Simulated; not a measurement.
{"formula": "CaBi2O4", "space_group": "Fdd2", "property": "refractive index and optical absorption", "method": {"name": "r²SCAN by independent particles, moved to HSE06's gap, without excitons, local fields, phonons or spin–orbit coupling", "program": "dft", "known_error": "In our tests on 54 crystals with direct gaps over 1.2 eV, it missed the refractive index measured below the gap by 3% on average, while Abbe numbers were about a quarter too high, and absorption near the edge was often only half the measured."}, "notes": ["If p, d or f levels of Bi form a band edge, spin–orbit coupling mixes them, which can shrink the spread between polarisations.", "The onsets share the error of HSE06's gap. In our tests on 56 compounds of Tl, Pb or Bi, HSE06 without spin–orbit coupling missed the measured gap by 0.5 eV on average, and was usually too wide.", "The remaining notes are on the crystal's structure and ground state.", "The gap in r²SCAN is typically 20 to 30% too narrow, by our tests.", "With spin–orbit coupling a gap in r²SCAN is usually too narrow, so it needn't be nearer the real one than the gap without."], "caution": "Some of these results are doubtful; see the notes after them.", "values": {"refractive_index_at_long_wavelengths": 2.39, "electronic_permittivity": 5.7, "refractive_index_at_589_nm": 2.58, "refractive_index_at_589_nm_by_polarisation": {"along a": 2.64, "along b": 2.66, "along c": 2.45}, "birefringence_at_long_wavelengths": 0.131, "birefringence_at_589_nm": 0.202, "abbe_number": null, "onset_of_direct_absorption_at_1_per_μm_eV": 2.33, "onset_above_band_gap_eV": 0.12, "onset_of_direct_absorption_at_10_per_μm_eV": 3.29, "direct_absorption_at_589_nm_per_μm": 0, "efficiency_of_an_ideal_solar_cell_0.5_μm_thick_by_direct_absorption_percent": 14.2}, "structure": {"cell": {"a": 11.526, "b": 12.029, "c": 6.681}, "sites": [["Ca", "8a", 0, 0, 0], ["Bi", "16b", 0.0487, 0.2417, 0.7488], ["O", "16b", 0.1299, 0.1657, 0.4911], ["O", "16b", 0.1167, 0.4059, 0.2422]], "relaxed_in": "r²SCAN", "starting_structure": "a calculated one from the Alexandria database"}, "ground_state": {"method": "r²SCAN", "program": "dft", "energy_above_hull_meV_per_atom": 135, "magnetic_order": "none"}, "notes_on_the_results": {"notes": ["Every transition is moved up by 0.44 eV, which makes the least direct gap 2.28 eV, as in HSE06. The band gap in HSE06 is 2.21 eV, and without phonons nothing is absorbed between the two.", "The transition across r²SCAN's least direct gap, at Γ, is allowed: its Kane energy 2|p|²/m is 1.30 eV, as a mean over polarisations (3.9 along a, 0.00 along b and 0.00 along c).", "Some polarisation reaches 1 per μm at 2.28 eV, and at 3.32 eV all of them do, a spread of 1.04 eV. By axis, it is first reached at 2.28 eV along a, 2.93 eV along b and 3.32 eV along c.", "Up to 9 eV, the mean ε₂, smoothed by 0.1 eV, has peaks of 6.0 at 4.2 eV and 6.5 at 6.2 eV.", "The mean index rises by 0.1738 from 656 to 486 nm, for an Abbe number of 9.1, which doesn't count, since the crystal absorbs at or near those wavelengths.", "Sunlight (AM1.5G) offers 10.4 mA/cm² above the band gap of 2.21 eV, of which a film 500 nm thick on a mirror, with no reflection at its front, absorbs 8.1 by direct transitions. With only the radiative loss of a perfect absorber with that gap, a film's efficiency would be 14.2%.", "Spin–orbit coupling, which is left out, narrows the least direct gap by 0.48 eV, and may move the onsets by as much. The absorption at 589 nm could then be much stronger. A solar cell's efficiency could be far from this one.", "The remaining notes are on the crystal's structure and ground state.", "The crystal lies 135 meV per atom above another structure of this formula, one from the Materials Project in space group C2/c."]}, "run_times": {"this_property": ["HSE06 single point with band energies (14 atoms, 45 k-points, bands at 4 k-points): 18 s on 16 vCPUs (AMD EPYC).", "r²SCAN single point with independent-particle optics (14 atoms, 105 k-points, 122 bands, k·p interpolation between the k-points): 79 s on 4 vCPUs (Intel Xeon).", "r²SCAN single point with independent-particle optics (14 atoms, 105 k-points, 1 k-point for the optics, 32 empty bands): 22 s on 4 vCPUs (AMD EPYC).", "Together these used 12 vCPU-minutes."]}}